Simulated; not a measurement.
{"what": "Modifying a surface, as before an etch: added F, on a monolayer of MoS₂", "coverage": "8 F atoms in the cell, which is 5.7 per nm², or 1/2 for each (1×1) cell of the unreconstructed face", "series": "The coverage changes, through 2, 4, 8, 12 and 16 in the cell.", "method": "Plane-wave PAW DFT in our DFT code, with a smooth cutoff centred on 570 eV, a Γ-centred 3×3 mesh, a dipole correction, and Gaussian smearing of 0.02 eV, extrapolated to zero. Slabs and gases were relaxed in r²SCAN+rVV10. RPBE, rev-vdW-DF2 and HSE06 are single points on the r²SCAN+rVV10 structures and lattice, and of those only rev-vdW-DF2 has dispersion. The cell keeps the untreated lattice, so a modified layer can be strained. Energies have no zero-point, thermal or spin–orbit terms, and none is a barrier. Each slab's energy had a search for lower electronic states, spin-polarised ones included (a lighter one in HSE06). Each gas is the lowest of a few shapes, in each functional's own lowest spin, which needn't be the measured ground state.", "starting_surface": "Mo₁₆S₃₂, over 139.5 Å². The sheet has the bulk crystal's lattice, and its lowest plane of atoms is held.", "search": "Basin hopping with short anneals, on the learned potentials PET-MAD-XS and PET-MAD-S (1.6), which have no spin, tried 13,491 structures, with the added atoms on the surface, in its bonds and beneath it. From the lowest, 200 more were tried on another learned potential. In at least one round the lowest there didn't count, as part of its layer had come off or stood too high. The lowest structures at a neighbouring coverage (after a further search) and with other added elements were also tried here, first on a learned potential. The structure shown was missed by this coverage's own search, and found by a further search from a neighbouring coverage's lowest. The surface's own atoms could move, but none was added or lost. A structure didn't count if a molecule had come off, if two like added atoms had bonded, if one lay among the held atoms, or if it stood over 6 Å above the starting top. DFT calculated 25 of them and relaxed 15, with PET-MAD-S choosing the optimiser's steps. DFT ranked them without spin, apart from the few that had a search for lower states, and then tried 2 of the others again with spin. The lowest in this cell needn't be the real surface's form, nor one that it can reach.", "known_errors": "This surface's values haven't been checked against measurements. On elemental metals, r²SCAN+rVV10 overbound 14 measured adatoms by a mean 12% of their bonds (0.41 eV), and RPBE erred by 5%. Against nine measured enthalpies of reactions among main-group gases, the bare electronic energies were off by a mean 2% (0.16 eV) in r²SCAN+rVV10, 8% in RPBE, 5% in rev-vdW-DF2 and 2% in HSE06. Against four of tungsten's fluorides, which also lack spin–orbit coupling, r²SCAN+rVV10 overbound by a mean 7% (0.9 eV). Removal energies haven't been checked against measurements, and aren't etch rates. They can jump by several eV between coverages, with how well the hole heals. Of about 1,600 whose remaining atoms another calculation also reached, a fifth were over 10% lower with the rest in its lowest known form. RPBE's removal energies can be far below the others'. In one test each on Si, TiN and HfO₂, relaxing the slabs in RPBE at its own volume raised them by 1, 5 and 19% (up to 0.65 eV), which closed under a fifth of that difference. A second search, twice as hard and from another seed, ended over 0.05 eV a cell above or below the first in 3 of 78 plain overlayers, and in 33 of 76 rebuilt layers. Those 33 differed by a median 3% of the mean reaction energy (0.04 eV), and four by over 10%. On the same structures and one k-point, VASP differed from our DFT code by a mean 0.7% in both 173 reaction energies (0.01 eV) and 100 removal energies (0.03 eV). Lower structures can still have been missed. A rebuilt layer's shift of levels depends on the structure that its search ended in, which all the methods share. In 76 such layers a second search moved it by a mean 22% (0.24 eV) in r²SCAN+rVV10, and by up to 2 eV, with a change of sign. It moved 78 plain overlayers' shifts by a mean 4%, and seven of those by 0.05 to 0.5 eV.", "lowest_structure_in_r²SCAN+rVV10": "Back bonds broken in the cell: 9. Added atoms that lie beneath a neighbour: 3. Atoms other than H, N, O, S and halogens that lie over 1.2 Å from the starting places that they best match: 1 Mo (up to 5.2 Å; 1 lifted by over 1.5 Å, and at most 4.9). New bonds among the surface's own atoms: 2 S–S.", "reaction_energies_eV (negative is downhill)": [{"reaction": "1/2 F₂(g) → F(surface)", "mean_from_the_starting_surface": {"r²SCAN+rVV10": -2.05, "RPBE": -1.78, "rev-vdW-DF2": -1.93, "HSE06": -1.74}, "methods_on_its_sign": "they agree", "mean_from_4_to_8_in_the_cell": {"r²SCAN+rVV10": -2.74, "RPBE": -2.38, "rev-vdW-DF2": -2.58, "HSE06": -2.51}}, {"reaction": "F(g) → F(surface)", "mean_from_the_starting_surface": {"r²SCAN+rVV10": -2.91, "RPBE": -2.76, "rev-vdW-DF2": -3.1, "HSE06": -2.51}, "methods_on_its_sign": "they agree"}, {"reaction": "HF(g) → F(surface) + 1/2 H₂(g)", "mean_from_the_starting_surface": {"r²SCAN+rVV10": 0.76, "RPBE": 0.92, "rev-vdW-DF2": 0.78, "HSE06": 1.17}, "methods_on_its_sign": "they agree"}], "taking_off_an_atom": {"about": "The energy to take one atom of the surface into the gas, alone or with ligands from within 5 Å. PET-MAD-S ranked up to 12 unlike atoms that have enough within that reach, mostly with only their own and the nearest others, and DFT relaxed what the easiest of those left behind. That had no further search, so each value is an upper bound on its reaction's energy in this cell. A lone atom was taken from a modified site. Bonds and moves are net changes, since a like atom can drop into the hole. Only these products were tried.", "from_this_surface": [{"leaves_as": "MoF₆(g)", "its_unpaired_electrons_in_r²SCAN+rVV10": 0, "energy_eV": {"r²SCAN+rVV10": 0.14, "RPBE": -0.77, "rev-vdW-DF2": 0.11, "HSE06": -0.62}, "methods_on_the_sign": "they disagree, though the two with dispersion agree", "bonds_cut": {"Mo–S": 1}, "its_ligands": "It had 6 of its 6 ligands already.", "atoms_tried": 1, "largest_move_of_the_rest_Å": 0.83, "doubts": ["Some of these results are doubtful; see the notes after them."], "notes_on_the_results": {"doubts": ["In RPBE the program warned of: unconfirmed state.", "In rev-vdW-DF2 the program warned of: unconfirmed state."]}}, {"leaves_as": "SF₄(g)", "its_unpaired_electrons_in_r²SCAN+rVV10": 0, "energy_eV": {"r²SCAN+rVV10": 3.89, "RPBE": 3.27, "rev-vdW-DF2": 3.85, "HSE06": 2.88}, "methods_on_the_sign": "they agree", "bonds_cut": {"S–S": 2, "Mo–F": 4}, "net_bonds_gained_by_the_rest": {"Mo–S": 2, "Mo–F": 1}, "its_ligands": "It had none of its 4 ligands, and took 4 from other atoms.", "atoms_tried": 5, "largest_move_of_the_rest_Å": 2.48, "doubts": ["Some of these results are doubtful; see the notes after them."], "with_the_rest_in_its_lowest_known_form": {"about": "Another calculation reached a lower structure of the remaining atoms, by taking SF₄ off the surface with added F (8 in the cell), in another structure of that surface. Getting there from this one may take several hops, which weren't calculated.", "energy_eV": {"r²SCAN+rVV10": 3.1, "RPBE": 2.28, "rev-vdW-DF2": 3.14, "HSE06": 1.94}}, "notes_on_the_results": {"doubts": ["In RPBE the program warned of: uncompensated moments.", "In rev-vdW-DF2 the program warned of: uncompensated moments."]}}], "from_the_starting_surface": [{"leaves_as": "S(g)", "its_unpaired_electrons_in_r²SCAN+rVV10": 2, "energy_eV": {"r²SCAN+rVV10": 6.11, "RPBE": 5.17, "rev-vdW-DF2": 6.06, "HSE06": 5.93}, "methods_on_the_sign": "they agree", "bonds_cut": {"Mo–S": 3}, "atoms_tried": 1, "largest_move_of_the_rest_Å": 0.07}]}, "the_modified_layer": {"about": "All in r²SCAN+rVV10, as means over each group. For the surface's own atoms, two numbers are the values before and after the modification. Bonds are judged by distance. A back bond joins two of the starting surface's atoms, other than H and terminal groups, and counts as broken once it's 25% longer or another atom has gone into it. ICOHP (more negative for a stronger covalent bond, and not a bond energy) and the bond order ICOBI come from our DFT code's own, still provisional projection, and compare only between bonds of the same elements. Bader's charges are left out where their basins are in doubt. Löwdin's depend on the projection, and show only trends.", "added_atoms": [{"atoms": "3 F, bonded to 1 Mo", "height_over_those_Å": 1.14, "Bader_charge_e": -0.56, "Löwdin_charge_e": -0.37, "F–Mo": {"length_Å": 1.851, "ICOHP_eV": -5.82, "ICOBI": 0.79}}, {"atoms": "3 F, bonded to 1 Mo, with at least one of those over 0.6 Å above it", "height_over_those_Å": -1.13, "Bader_charge_e": -0.59, "Löwdin_charge_e": -0.41, "F–Mo": {"length_Å": 1.869, "ICOHP_eV": -5.52, "ICOBI": 0.74}}, {"atoms": "2 F, bonded to 2 Mo", "height_over_those_Å": 1.24, "Bader_charge_e": -0.68, "Löwdin_charge_e": -0.45, "F–Mo": {"length_Å": 2.096, "ICOHP_eV": -2.9, "ICOBI": 0.35}}], "lowest_and_highest_added_atom_over_the_starting_top_Å": [-0.37, 4.83], "mean_distance_to_the_nearest_like_added_atom_Å": {"F": 2.49}, "the_surface's_atoms": [{"atoms": "4 Mo, bonded to 1 F of the added atoms", "rise_Å": -0.04, "Bader_charge_e": [1.33, 1.51], "change_of_Löwdin_charge_e": 0.21, "size_of_the_Hirshfeld_moment_μB": [0, 0.26], "back_bonds_an_atom": {"before": 6.0, "kept": 5.0, "broken": 1.0}, "kept_back_bonds": {"to": "S", "length_Å": [2.403, 2.387], "ICOHP_eV": [-3.46, -3.67], "ICOBI": [0.652, 0.714]}}, {"atoms": "1 lifted Mo, bonded to 6 F of the added atoms", "rise_Å": 4.95, "Bader_charge_e": [1.33, 3.07], "change_of_Löwdin_charge_e": 1.64, "size_of_the_Hirshfeld_moment_μB": [0, 0.06], "back_bonds_an_atom": {"before": 6.0, "kept": 1.0, "broken": 5.0}, "kept_back_bonds": {"to": "S", "length_Å": [2.403, 2.801], "ICOHP_eV": [-3.46, -1.58], "ICOBI": [0.652, 0.399]}}], "broken_back_bonds_in_the_cell": 9, "the_cell's_net_and_summed_absolute_moments_μB": {"after": [2.0, 2.8]}}, "levels_eV": {"about": "The edges are the highest filled and lowest empty levels on the mesh, from the vacuum over the top face.", "edges": {"r²SCAN+rVV10": {"before": {"whole_slab": [-6.16, -4.4]}, "after": {"whole_slab": [-6.76, -6.52]}}, "HSE06": {"before": {"whole_slab": [-6.38, -4.23]}, "after": {"whole_slab": [-6.98, -6.53]}}}, "rise_of_the_vacuum_level_over_the_held_atoms'_potential": {"r²SCAN+rVV10": 1.01, "RPBE": 1.06, "rev-vdW-DF2": 1.05, "HSE06": 1.02}}, "other_structures": {"others_that_r²SCAN+rVV10_relaxed_to_within_0.01_to_0.2_eV_a_cell": 0, "some_with_other_sites_or_bonds (which needn't be the next lowest)": [{"r²SCAN+rVV10_energy_above_this_one_eV_a_cell": 0.55, "added_atoms": "3 F bonded to 1 Mo; 2 F bonded to 1 Mo, with at least one of those over 0.6 Å above it; 2 F bonded to 2 Mo; 1 F bonded to 1 S. Broken bonds of the surface's own: 9. New ones: 2."}, {"r²SCAN+rVV10_energy_above_this_one_eV_a_cell": 1.15, "added_atoms": "4 F bonded to 1 Mo; 2 F bonded to 2 Mo; 1 F bonded to 1 Mo, with at least one of those over 0.6 Å above it; 1 F bonded to 1 S. Broken bonds of the surface's own: 8. New ones: 1."}, {"r²SCAN+rVV10_energy_above_this_one_eV_a_cell": 1.35, "added_atoms": "4 F bonded to 1 Mo; 3 F bonded to 2 Mo; 1 F bonded to 1 S. Broken bonds of the surface's own: 7. New ones: 1."}]}, "structure": {"about": "Relaxed in r²SCAN+rVV10, in Cartesian Å, and without its 0 deepest atoms.", "cell": [[12.693, 0.0, 0.0], [-6.346, 10.992, 0.0], [0.0, 0.0, 23.0]], "added": ["F 2.66 7.90 9.95", "F 3.88 9.95 9.74", "F 1.27 9.73 9.25", "F 3.03 7.38 7.71", "F 4.34 9.37 7.47", "F 1.78 9.28 6.97", "F -0.22 9.04 4.77", "F 3.39 9.05 4.75"], "others": ["Mo 2.82 9.05 8.51", "S 9.24 0.81 7.99", "S 7.65 1.28 7.00", "S 7.93 6.41 5.13", "S 3.17 3.67 5.13", "S 0.00 3.67 5.13", "S 1.58 0.92 5.13", "S 9.51 3.64 5.12", "S 6.35 3.65 5.12", "S 4.75 6.43 5.11", "S -1.58 6.43 5.11", "S -3.16 9.16 5.11", "S 6.33 9.16 5.11", "S 4.78 0.86 5.09", "S 11.08 0.86 5.09", "S 1.58 6.52 5.08", "S 7.91 0.70 4.95", "Mo 1.59 4.60 3.58", "Mo -1.59 4.58 3.57", "Mo 4.76 4.58 3.57", "Mo 7.93 4.58 3.57", "Mo -4.76 10.08 3.57", "Mo 3.17 1.83 3.57", "Mo 0.00 1.83 3.57", "Mo -3.17 7.33 3.56", "Mo 6.35 7.33 3.56", "Mo 6.35 1.84 3.54", "Mo 9.52 1.84 3.53", "Mo 3.21 7.36 3.52", "Mo -0.04 7.36 3.52", "Mo -1.58 10.03 3.52", "Mo 4.76 10.03 3.52", "S 7.93 6.41 2.01", "S 7.93 0.92 2.01", "S 6.35 3.67 2.01", "S 4.76 6.41 2.01", "S 9.52 3.67 2.01", "S -1.59 6.41 2.01", "S 0.00 9.16 2.01", "S 3.17 9.16 2.01", "S 1.59 6.41 2.01", "S -3.17 9.16 2.01", "S 6.35 9.16 2.01", "S 3.17 3.67 2.01", "S 4.76 0.92 2.01", "S 11.10 0.92 2.01", "S 0.00 3.67 2.01", "S 1.59 0.92 2.00"]}, "run_times": ["r²SCAN+rVV10 relaxation of the starting surface in our DFT code, with other functionals' single points (48 atoms): 445 s on 16 vCPUs (AMD EPYC).", "r²SCAN+rVV10 relaxations of a gas in our DFT code, with other functionals' single points, 7 runs (1 to 7 atoms): 29 to 1,851 s each on 8 vCPUs (AMD EPYC).", "relaxations with the treatment undone, on the learned potential PET-MAD-S (1.6): 24 s on 16 vCPUs (Intel Xeon).", "r²SCAN+rVV10 relaxations of the surfaces that products leave behind, in our DFT code, with other functionals' single points, 2 runs (47 to 51 atoms): 593 to 20,373 s each on 16 vCPUs (AMD EPYC, AMD EPYC 9755).", "HSE06 single points in our DFT code, from r²SCAN+rVV10's states, 2 runs (47 to 51 atoms): 60 to 107 s each on one H100.", "basin hopping on the learned potentials PET-MAD-XS and PET-MAD-S (1.6), 5 runs (56 atoms): 709 to 1,239 s each on 16 vCPUs (AMD EPYC, Intel Xeon).", "random changes to structures, with no calculation: 4 s on 4 vCPUs (Intel Xeon).", "relaxations with a learned potential, and not DFT, 3 runs (56 atoms): 1 to 36 s each on one shared H100.", "r²SCAN+rVV10 relaxations of a coverage's candidates in our DFT code, with other functionals' single points, 4 runs (56 atoms): 4,063 to 15,828 s each on 16 vCPUs (AMD EPYC, AMD EPYC 9755, Intel Xeon 6975P-C)."]}